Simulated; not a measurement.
{"material": "amorphous SiO₂/largely crystalline HfO₂ with an oxide layer of 75% Lu and 25% W", "family": "dipole layers between amorphous silica and largely crystalline hafnia", "design": {"dopant": "W", "codopant": "Lu", "share": 75}, "added_cations_1e14_per_cm2": {"Lu": 5.44, "W": 1.81}, "method": "Learned potentials made this structure. NEP89 quenched the two films, and PET-MAD relaxed them, and then, with every mass set to 25 u, melted the middle of the stack at 5000 K, held it at 3200 K for 4.5 ps, cooled it to 1400 K in 9 ps and then to 100 K, and relaxed it. r²SCAN at 500 eV (PAW, Γ point, dipole correction) then relaxed it for up to 12 steps, towards 0.12 eV/Å. Atoms tagged 0 stayed where the potentials put them, and those tagged 2 moved as one body. The undoped stacks' and crystalline oxides' values were calculated beforehand in the DFT code, with the same PAW files. A threshold shift is the vacuum step of a blank, which is the same stack with a layer of HfO₂, less this stack's.", "check_against_measurements": "This method missed its check: for six elements, differences between mean shifts were 0.32 V off, where 0.25 was allowed and predicting no change gives 0.44. That supports a large change's direction, and not its size. The other quantities are unchecked. No measured shift was compared for Lu. No measured shift was compared for W.", "limits": "There is no silicon channel, gate metal or fixed charge, and the layer was put at the interface by hand. The potentials have no explicit long-range electrostatics. PET-MAD's energies favour large dipoles more than r²SCAN's do, so it probably exaggerates differences between layers. The slab's free faces can set its gap. The melt's height is fixed by an assumed volume for each oxide, which the added thickness mostly repeats.", "note": "This is one small glass. Its step scatters from glass to glass by 0.6 to 1.2 V, depending on the layer, so only the mean of many is a prediction. A state's shares are as the DFT code divides it among the atoms, and another division would give other shares.", "zero_of_the_shifts": "The blank only adds HfO₂ to HfO₂, which should shift nothing, yet its vacuum step lies 0.26 ± 0.05 V from that of the stack with no layer, for an unknown cause. So the zero of these shifts is unsure by about that much, and those from the blank were mostly more negative than the measured ones. This layer's mean shift is negative from the blank and positive from the stack with no layer, so the calculation doesn't show which way it moves a threshold.", "threshold_shift_of_all_cells_V": {"mean": -0.104, "standard_error": 0.07, "cells": 127, "mean_from_the_stack_with_no_layer": 0.164}, "r2SCAN": {"vacuum_step_hafnia_less_silica_eV": -2.2, "slab_gap_eV": 2.741, "highest_filled_state_shares": {"O": 0.93, "Si": 0.04, "Hf": 0.0, "Lu": 0.03, "W": 0.0}, "lowest_empty_state_shares": {"O": 0.4, "Si": 0.0, "Hf": 0.08, "Lu": 0.03, "W": 0.49}, "threshold_shift_V": 0.65, "largest_force_left_eV_per_angstrom": 0.07, "dopants": {"Lu": {"effective_coordination_number": 5.32, "oxygen_bond_angstrom": 2.21, "share_of_its_oxygens_on_Si": 0.5, "share_of_its_oxygens_on_Hf": 0.39}, "W": {"effective_coordination_number": 3.99, "oxygen_bond_angstrom": 1.797, "share_of_its_oxygens_on_Si": 0.0, "share_of_its_oxygens_on_Hf": 0.38}}, "Si_O_Si_bridges": 43, "oxygens_on_one_Si": 10, "O_O_bonds": 0}, "structure_from_the_learned_potentials": {"cell_angstrom": [10.5, 10.5, 30.0], "elements": "O O Si O O O O O O O Si O O O Si Si O O Si Si O O Si Si O O Si O Si Si O Si Si Si Si Si O Si Si O Si O Si O O O O O Si O O O O O O Si O O O O O O O Si O O Si O O O O O Hf O O Hf O O O O O Hf Hf Hf O Hf O O O O Hf O O O Hf O O Hf Hf O O O O O O O Hf O O O Hf Hf Hf O O O O O O O O Hf O O O Hf Hf Hf O Hf O Hf O O Hf O O O O Hf Hf Hf O O Lu Lu O O O O W W O O Lu Lu Lu Lu O O O O O O O O O", "tags": "01011101001011010000100101111100011100000000010100001111011111011111100021121221221111222221221111221121121221112112212122112112122221121122122111111111111111111111111", "positions_angstrom": [[8.918, 8.432, 8.62], [3.238, 10.354, 12.488], [9.775, 1.052, 7.387], [7.919, 10.361, 10.459], [9.666, 8.684, 11.205], [5.574, 0.855, 11.41], [4.837, 8.443, 8.218], [1.278, 4.952, 12.13], [6.283, 1.078, 8.834], [0.777, 1.049, 6.799], [6.745, 8.069, 12.411], [5.702, 6.305, 5.79], [1.144, 10.25, 10.852], [4.866, 6.622, 10.203], [7.134, 6.383, 6.662], [2.438, 9.448, 11.396], [3.78, 4.45, 5.535], [2.109, 9.531, 5.674], [1.842, 8.138, 6.516], [5.511, 2.351, 8.189], [7.93, 8.375, 13.459], [2.535, 3.349, 7.489], [4.111, 5.93, 6.186], [7.987, 3.969, 10.683], [6.579, 3.515, 7.966], [1.925, 8.069, 12.101], [0.547, 1.179, 10.205], [4.074, 5.052, 12.084], [1.191, 7.454, 13.455], [8.481, 8.807, 10.178], [4.159, 5.885, 7.81], [8.142, 3.76, 7.688], [2.794, 3.078, 9.058], [9.881, 2.192, 14.384], [2.688, 4.248, 11.726], [10.296, 4.868, 12.75], [8.94, 2.442, 7.087], [2.239, 0.499, 6.373], [9.228, 8.556, 7.03], [8.087, 7.658, 6.26], [5.133, 6.892, 8.653], [8.111, 5.044, 6.663], [3.501, 2.99, 6.224], [4.367, 2.756, 9.257], [4.866, 2.257, 6.714], [10.339, 1.699, 11.514], [2.849, 6.98, 5.867], [6.566, 4.743, 10.882], [3.508, 9.333, 8.548], [3.264, 0.193, 7.654], [6.653, 6.576, 8.204], [2.259, 8.384, 8.085], [7.204, 7.987, 10.824], [2.241, 6.649, 14.36], [2.801, 2.91, 12.582], [4.885, 0.117, 12.691], [0.204, 7.961, 6.572], [2.541, 4.268, 10.099], [7.579, 2.411, 10.832], [6.042, 6.615, 12.643], [5.578, 9.158, 12.72], [0.827, 1.31, 14.433], [8.663, 4.085, 9.199], [6.83, 1.049, 10.402], [3.466, 9.399, 10.148], [9.063, 4.616, 11.727], [5.404, 5.722, 11.444], [1.829, 1.877, 9.526], [10.169, 3.728, 13.91], [9.102, 10.183, 6.778], [2.8, 1.732, 5.442], [9.939, 0.973, 9.007], [10.285, 8.019, 24.132], [9.879, 9.728, 19.147], [2.878, 0.299, 16.065], [6.784, 2.771, 24.134], [6.676, 6.372, 19.308], [1.537, 4.064, 24.506], [3.284, 1.296, 22.744], [5.055, 5.271, 20.989], [10.283, 9.27, 22.548], [3.284, 2.77, 24.132], [8.988, 3.263, 17.6], [10.391, 8.455, 20.52], [0.61, 1.44, 18.049], [6.779, 4.466, 20.314], [8.535, 1.625, 24.558], [3.284, 6.547, 22.746], [6.786, 6.546, 22.746], [8.533, 9.314, 24.506], [8.535, 5.434, 23.033], [9.18, 2.749, 19.721], [10.285, 6.548, 22.742], [1.533, 1.623, 24.556], [10.402, 1.097, 19.95], [8.604, 5.084, 20.935], [3.278, 4.045, 19.306], [10.456, 4.296, 20.372], [3.285, 8.02, 24.133], [5.034, 1.624, 24.558], [5.927, 10.071, 16.523], [8.553, 0.531, 20.968], [10.284, 1.297, 22.745], [9.575, 2.202, 16.02], [0.33, 4.144, 18.284], [5.035, 6.874, 24.558], [6.982, 5.803, 17.297], [6.784, 9.269, 22.549], [10.284, 4.021, 22.552], [7.187, 3.992, 18.42], [2.064, 2.958, 18.038], [6.672, 7.899, 20.618], [6.786, 8.019, 24.133], [1.49, 5.452, 20.958], [1.422, 10.396, 20.898], [5.03, 4.064, 24.506], [8.531, 4.066, 24.508], [2.725, 3.437, 16.204], [6.785, 1.297, 22.746], [5.734, 2.65, 20.334], [8.537, 6.873, 24.558], [5.034, 0.183, 23.033], [4.579, 7.964, 20.579], [1.939, 7.989, 19.946], [3.284, 4.02, 22.548], [3.669, 2.581, 20.59], [6.854, 0.911, 20.03], [1.533, 0.184, 23.031], [4.907, 0.298, 20.902], [5.034, 5.434, 23.034], [5.034, 9.314, 24.506], [8.533, 0.185, 23.033], [6.784, 4.019, 22.55], [7.635, 7.688, 16.848], [3.312, 9.514, 20.308], [1.532, 9.314, 24.504], [1.328, 8.857, 17.319], [8.585, 7.871, 20.99], [3.284, 9.268, 22.549], [10.284, 2.77, 24.134], [7.705, 9.672, 17.438], [1.534, 5.434, 23.034], [1.533, 6.874, 24.558], [7.674, 1.123, 18.216], [3.298, 6.178, 20.076], [9.874, 10.31, 12.533], [8.822, 1.228, 13.708], [10.28, 6.865, 19.104], [3.906, 9.406, 18.345], [4.806, 0.955, 14.052], [4.171, 9.636, 16.608], [0.981, 7.187, 17.772], [0.14, 6.645, 16.353], [1.245, 2.652, 20.487], [3.375, 5.663, 15.808], [9.105, 7.737, 15.023], [0.526, 0.164, 16.275], [2.944, 1.931, 14.353], [9.19, 9.66, 16.157], [2.559, 6.244, 17.82], [3.179, 1.477, 19.085], [5.359, 5.529, 16.34], [8.542, 4.857, 16.51], [0.389, 8.765, 14.117], [6.801, 9.431, 19.349], [10.285, 6.425, 13.388], [3.973, 8.059, 15.932]]}, "structure_after_r2SCAN": {"cell_angstrom": [10.5, 10.5, 30.0], "elements": "O O Si O O O O O O O Si O O O Si Si O O Si Si O O Si Si O O Si O Si Si O Si Si Si Si Si O Si Si O Si O Si O O O O O Si O O O O O O Si O O O O O O O Si O O Si O O O O O Hf O O Hf O O O O O Hf Hf Hf O Hf O O O O Hf O O O Hf O O Hf Hf O O O O O O O Hf O O O Hf Hf Hf O O O O O O O O Hf O O O Hf Hf Hf O Hf O Hf O O Hf O O O O Hf Hf Hf O O Lu Lu O O O O W W O O Lu Lu Lu Lu O O O O O O O O O", "tags": "01011101001011010000100101111100011100000000010100001111011111011111100021121221221111222221221111221121121221112112212122112112122221121122122111111111111111111111111", "positions_angstrom": [[8.918, 8.432, 8.62], [3.159, 10.45, 12.421], [9.775, 1.052, 7.387], [7.929, 10.365, 10.502], [9.658, 8.638, 11.163], [5.592, 0.854, 11.486], [4.837, 8.443, 8.218], [1.249, 4.995, 11.988], [6.283, 1.078, 8.834], [0.777, 1.049, 6.799], [6.69, 8.073, 12.293], [5.702, 6.305, 5.79], [1.064, 10.313, 10.829], [4.846, 6.648, 10.208], [7.134, 6.383, 6.662], [2.369, 9.52, 11.316], [3.78, 4.45, 5.535], [2.109, 9.531, 5.674], [1.842, 8.138, 6.516], [5.511, 2.351, 8.189], [7.855, 8.557, 13.284], [2.535, 3.349, 7.489], [4.111, 5.93, 6.186], [7.931, 3.975, 10.647], [6.579, 3.515, 7.966], [1.937, 8.087, 11.92], [0.514, 1.255, 10.194], [4.024, 5.147, 12.11], [1.144, 7.528, 13.25], [8.474, 8.79, 10.15], [4.159, 5.885, 7.81], [8.142, 3.76, 7.688], [2.794, 3.078, 9.058], [9.779, 2.248, 14.099], [2.678, 4.341, 11.6], [10.267, 4.932, 12.608], [8.94, 2.442, 7.087], [2.239, 0.499, 6.373], [9.228, 8.556, 7.03], [8.087, 7.658, 6.26], [5.133, 6.892, 8.653], [8.111, 5.044, 6.663], [3.501, 2.99, 6.224], [4.367, 2.756, 9.257], [4.866, 2.257, 6.714], [10.285, 1.819, 11.462], [2.849, 6.98, 5.867], [6.486, 4.707, 10.831], [3.508, 9.333, 8.548], [3.264, 0.193, 7.654], [6.653, 6.576, 8.204], [2.259, 8.384, 8.085], [7.15, 8.0, 10.718], [2.181, 6.727, 14.156], [2.832, 2.937, 12.327], [4.818, 0.008, 12.63], [0.204, 7.961, 6.572], [2.584, 4.374, 9.984], [7.538, 2.42, 10.816], [6.12, 6.577, 12.602], [5.389, 9.02, 12.549], [0.683, 1.294, 14.067], [8.663, 4.085, 9.199], [6.817, 1.048, 10.41], [3.456, 9.5, 10.13], [8.982, 4.678, 11.668], [5.386, 5.727, 11.424], [1.826, 1.917, 9.558], [10.183, 3.791, 13.757], [9.102, 10.183, 6.778], [2.8, 1.732, 5.442], [9.939, 0.973, 9.007], [10.337, 8.107, 23.656], [9.891, 9.83, 18.69], [2.762, 0.554, 15.845], [6.836, 2.86, 23.658], [6.708, 6.472, 18.897], [1.589, 4.153, 24.03], [3.336, 1.384, 22.268], [5.072, 5.36, 20.525], [10.335, 9.359, 22.072], [3.336, 2.858, 23.656], [8.95, 3.341, 17.213], [10.453, 8.562, 20.042], [0.648, 1.506, 17.697], [6.822, 4.586, 19.876], [8.587, 1.714, 24.082], [3.336, 6.635, 22.27], [6.838, 6.634, 22.27], [8.585, 9.403, 24.03], [8.587, 5.522, 22.557], [9.209, 2.902, 19.323], [10.337, 6.637, 22.266], [1.585, 1.712, 24.08], [10.43, 1.226, 19.563], [8.652, 5.216, 20.477], [3.329, 4.116, 18.814], [10.507, 4.476, 19.872], [3.337, 8.108, 23.657], [5.086, 1.712, 24.082], [6.101, 10.252, 16.129], [8.599, 0.637, 20.524], [10.336, 1.386, 22.269], [9.572, 2.207, 15.735], [0.375, 4.21, 17.82], [5.087, 6.962, 24.082], [6.982, 5.897, 16.894], [6.836, 9.358, 22.073], [10.336, 4.109, 22.076], [7.152, 4.084, 17.997], [2.084, 2.975, 17.632], [6.713, 8.031, 20.168], [6.838, 8.107, 23.657], [1.582, 5.561, 20.496], [1.452, 10.485, 20.418], [5.082, 4.153, 24.03], [8.583, 4.154, 24.032], [2.709, 3.462, 15.765], [6.837, 1.385, 22.27], [5.77, 2.766, 19.912], [8.589, 6.962, 24.082], [5.086, 0.272, 22.557], [4.619, 8.114, 20.023], [2.009, 8.115, 19.382], [3.336, 4.108, 22.072], [3.723, 2.744, 20.171], [6.888, 1.036, 19.613], [1.585, 0.272, 22.555], [4.979, 0.375, 20.448], [5.086, 5.522, 22.558], [5.086, 9.402, 24.03], [8.585, 0.273, 22.557], [6.836, 4.107, 22.074], [7.686, 7.775, 16.547], [3.385, 9.705, 19.651], [1.584, 9.403, 24.028], [1.32, 8.863, 16.869], [8.638, 7.993, 20.514], [3.336, 9.357, 22.073], [10.336, 2.858, 23.658], [7.77, 9.797, 17.071], [1.586, 5.523, 22.558], [1.585, 6.962, 24.082], [7.748, 1.28, 17.832], [3.364, 6.324, 19.569], [9.7, 10.36, 12.422], [8.617, 1.386, 13.467], [10.374, 6.868, 18.746], [4.017, 9.611, 17.723], [4.707, 0.651, 14.138], [4.299, 9.978, 15.955], [1.042, 7.202, 17.358], [0.098, 6.636, 16.02], [1.282, 2.796, 20.02], [3.393, 5.564, 15.355], [9.081, 7.779, 14.783], [0.533, 0.19, 15.972], [2.771, 1.887, 14.054], [9.198, 9.736, 15.75], [2.641, 6.287, 17.328], [3.212, 1.511, 18.76], [5.358, 5.669, 15.93], [8.509, 4.926, 16.087], [0.371, 8.837, 13.894], [6.852, 9.571, 18.944], [10.249, 6.501, 13.181], [4.049, 8.447, 15.246]]}, "run_times": ["melt and quench of 2 cells with the learned potential PET-MAD, 64 runs (167 atoms): 3,317 to 6,830 s each on 4 vCPUs (AMD EPYC).", "r²SCAN relaxation, 128 runs (167 atoms): 148 to 882 s each on 16 vCPUs (AMD EPYC, Intel Xeon).", "HSE06 single point, 4 runs (167 atoms): 535 to 853 s each on 16 vCPUs (AMD EPYC, Intel Xeon)."]}